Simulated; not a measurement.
{"formula": "CrGa2Sb2", "space_group": "Ibam", "property": "orbital make-up of the electronic states", "method": {"name": "r²SCAN, with Löwdin's projections of the states", "program": "our DFT code", "known_error": "In our tests on 61 crystals, our DFT code and VASP agreed within 0.05 eV on a centre and 1 point on a share nine times in ten, but another choice of orbitals often changes a share by 10 to 60% of itself, and typically moves a centre by 0.1 eV, or by 0.3 for an early metal's d and 0.7 for a metal's p."}, "notes": ["Our DFT code projects the states on free atoms' orbitals, made orthogonal by Löwdin's method, and our own script averages over energy, so counts and shares are approximate.", "A shell's centre is the mean energy of the middle 80% of its filled states, over all its element's atoms, and its marks are the means around their 10% and 90% points. Its count includes its share of the bonds, so a formally empty shell has one too.", "Energies are from the Fermi level, and states are counted down to −17 eV. A shell may have gaps between its marks, so its centre is a mean and needn't be a level. Weight in a distant band can pull a mark far out, and the centre too.", "Densities of states are of both spins, and are converged to about 5%, except beside narrow peaks and in dips. Those at the Fermi level are averaged over about 0.1 eV, so beside a steep edge they take in its tail.", "The rest of the states lies in shells that aren't named, such as most elements' outer s, or in no orbital, as between the atoms. Most metals' empty p shells aren't projected on, so their neighbours' counts and shares take in part of that weight.", "These states are calculated without spin–orbit coupling, which would split Sb 5p.", "The remaining notes are on the crystal's structure and ground state.", "r²SCAN puts the magnetic metals Cr, Fe and Co too low in energy beside many of their compounds, so one that has been made can seem unstable, most of all where that element is among its competing phases.", "A non-collinear magnetic order, of which none was calculated, may be lower.", "r²SCAN can give a metal moments that are too large, or that the real one lacks, and can choose the wrong order."], "values": {"filled_shells": {"Cr 3d": {"electrons_per_atom": 5.2, "centre_eV": -1.99, "lower_mark_eV": -4.6, "upper_mark_eV": -0.6}, "Ga 4s": {"electrons_per_atom": 1.3, "centre_eV": -6.31, "lower_mark_eV": -10.4, "upper_mark_eV": -2.1}, "Ga 4p": {"electrons_per_atom": 2.0, "centre_eV": null, "lower_mark_eV": null, "upper_mark_eV": -0.9}, "Sb 5s": {"electrons_per_atom": 1.5, "centre_eV": -9.48, "lower_mark_eV": -11.5, "upper_mark_eV": -4.3}, "Sb 5p": {"electrons_per_atom": 3.3, "centre_eV": -3.33, "lower_mark_eV": -7.0, "upper_mark_eV": -0.9}}, "states_at_the_fermi_level_per_eV_per_atom": 0.096, "mean_states_per_eV_per_atom_in_ranges_from_the_fermi_level": {"−1.5 to 0 eV": 0.58, "−0.3 to 0 eV": 0.25, "0 to 0.3 eV": 0.093, "0 to 1.5 eV": 0.41}, "shares_at_the_fermi_level_percent": {"Sb 5p": 37, "Cr 3d": 35, "Ga 4p": 18, "Ga 4s": 5, "Sb 5s": 3, "the rest": 2}, "states_at_the_fermi_level_per_eV_per_atom_of_its_element": {"Cr 3d": 0.17, "Ga 4s": 0.012, "Ga 4p": 0.042, "Sb 5s": 0.007, "Sb 5p": 0.088}}, "structure": {"cell": {"a": 5.973, "b": 11.81, "c": 5.888}, "sites": [["Cr", "4a", 0, 0, 0.25], ["Ga", "8j", 0.2303, 0.371, 0], ["Sb", "8j", 0.2262, 0.6381, 0]], "relaxed_in": "r²SCAN", "starting_structure": "a calculated one from the Open Quantum Materials Database"}, "ground_state": {"method": "r²SCAN", "program": "our DFT code", "energy_above_hull_meV_per_atom": 117, "magnetic_order": "antiferromagnetic"}, "notes_on_the_results": {"notes": ["Part of Ga 4p lies far down, among the s bands, which pull its lower mark down to −10.4 eV, and can pull its centre too, which comes out at −4.07 eV, so neither is given as a value.", "Within 1.5 eV of the Fermi level the density of states, per eV and atom and averaged over about 0.1 eV, is highest (0.91) at −1.20 eV. Within 1.5 eV of the Fermi level it is lowest (0.077) at +0.05 eV."]}, "run_times": {"this_property": ["Our DFT code, r²SCAN single point with density of states (20 atoms, 108 k-points, 726-point k-mesh for the density of states, spin-polarised): 2.2 min on 16 vCPUs (AMD EPYC)."]}}